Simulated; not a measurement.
{"formula": "C13H21NaO4", "space_group": "P1", "property": "electric field gradients and quadrupole couplings", "method": {"name": "r²SCAN+rVV10", "program": "dft", "known_error": "In our tests on 74 crystals, 83 quadrupole couplings of various elements lay typically 10% from the measured ones, and within 25% four times in five, though small ones can be far off."}, "notes": ["The gradients are for atoms at rest. Vzz is the tensor's principal value of largest size. A coupling is the size of eQVzz/h, for the isotope's tabulated quadrupole moment Q (Stone, IAEA, INDC(NDS)-0833, 2021). A site's number counts its element's sites in the structure's order.", "Our tests had no ²H. Where water or a CH₃, NH₃ or NH₄ group turns, a measured coupling is an average, and can be far smaller.", "The remaining notes are on the crystal's structure and ground state.", "The gap in r²SCAN+rVV10 is typically 20 to 30% too narrow, by our tests."], "caution": "Some of these results are doubtful; see the notes after them.", "values": {"sites": {"Na1": {"Vzz_1e21_V_per_m2": 1.18, "asymmetry": 0.21, "Vzz_axis": "towards a neighbouring O", "isotope": "23Na", "quadrupole_coupling_size_MHz": 2.97, "highest_NQR_line_MHz": 1.5}, "Na2": {"Vzz_1e21_V_per_m2": 1.38, "asymmetry": 0.09, "Vzz_axis": "at 84° to its shortest bond (to O)", "isotope": "23Na", "quadrupole_coupling_size_MHz": 3.47, "highest_NQR_line_MHz": 1.74}, "H1": {"Vzz_1e21_V_per_m2": 2.89, "asymmetry": 0.12, "isotope": "2H", "quadrupole_coupling_size_MHz": 0.199, "highest_NQR_line_MHz": 0.156}, "H2": {"Vzz_1e21_V_per_m2": 3.54, "asymmetry": 0.11, "isotope": "2H", "quadrupole_coupling_size_MHz": 0.245, "highest_NQR_line_MHz": 0.19}, "H3": {"Vzz_1e21_V_per_m2": 2.86, "asymmetry": 0.07, "isotope": "2H", "quadrupole_coupling_size_MHz": 0.198, "highest_NQR_line_MHz": 0.152}, "H4": {"Vzz_1e21_V_per_m2": 2.76, "asymmetry": 0.03, "isotope": "2H", "quadrupole_coupling_size_MHz": 0.191, "highest_NQR_line_MHz": 0.144}, "H5": {"Vzz_1e21_V_per_m2": 2.78, "asymmetry": 0.03, "isotope": "2H", "quadrupole_coupling_size_MHz": 0.192, "highest_NQR_line_MHz": 0.146}, "H6": {"Vzz_1e21_V_per_m2": 2.82, "asymmetry": 0.02, "isotope": "2H", "quadrupole_coupling_size_MHz": 0.195, "highest_NQR_line_MHz": 0.147}, "H7": {"Vzz_1e21_V_per_m2": 2.78, "asymmetry": 0.03, "isotope": "2H", "quadrupole_coupling_size_MHz": 0.192, "highest_NQR_line_MHz": 0.146}, "H8": {"Vzz_1e21_V_per_m2": 2.76, "asymmetry": 0.02, "isotope": "2H", "quadrupole_coupling_size_MHz": 0.191, "highest_NQR_line_MHz": 0.144}, "H9": {"Vzz_1e21_V_per_m2": 2.7, "asymmetry": 0.04, "isotope": "2H", "quadrupole_coupling_size_MHz": 0.187, "highest_NQR_line_MHz": 0.142}, "H10": {"Vzz_1e21_V_per_m2": 2.68, "asymmetry": 0.01, "isotope": "2H", "quadrupole_coupling_size_MHz": 0.185, "highest_NQR_line_MHz": 0.139}, "H11": {"Vzz_1e21_V_per_m2": 2.68, "asymmetry": 0.0, "isotope": "2H", "quadrupole_coupling_size_MHz": 0.185, "highest_NQR_line_MHz": 0.139}, "H12": {"Vzz_1e21_V_per_m2": 2.87, "asymmetry": 0.06, "isotope": "2H", "quadrupole_coupling_size_MHz": 0.198, "highest_NQR_line_MHz": 0.152}, "H13": {"Vzz_1e21_V_per_m2": 2.79, "asymmetry": 0.02, "isotope": "2H", "quadrupole_coupling_size_MHz": 0.193, "highest_NQR_line_MHz": 0.145}, "H14": {"Vzz_1e21_V_per_m2": 3.27, "asymmetry": 0.12, "isotope": "2H", "quadrupole_coupling_size_MHz": 0.226, "highest_NQR_line_MHz": 0.176}, "H15": {"Vzz_1e21_V_per_m2": 2.78, "asymmetry": 0.03, "isotope": "2H", "quadrupole_coupling_size_MHz": 0.192, "highest_NQR_line_MHz": 0.146}, "H16": {"Vzz_1e21_V_per_m2": 3.42, "asymmetry": 0.11, "isotope": "2H", "quadrupole_coupling_size_MHz": 0.236, "highest_NQR_line_MHz": 0.184}, "H17": {"Vzz_1e21_V_per_m2": 3.58, "asymmetry": 0.12, "isotope": "2H", "quadrupole_coupling_size_MHz": 0.247, "highest_NQR_line_MHz": 0.193}, "H18": {"Vzz_1e21_V_per_m2": 2.82, "asymmetry": 0.02, "isotope": "2H", "quadrupole_coupling_size_MHz": 0.195, "highest_NQR_line_MHz": 0.147}, "H19": {"Vzz_1e21_V_per_m2": 2.81, "asymmetry": 0.07, "isotope": "2H", "quadrupole_coupling_size_MHz": 0.194, "highest_NQR_line_MHz": 0.149}, "H20": {"Vzz_1e21_V_per_m2": 2.79, "asymmetry": 0.02, "isotope": "2H", "quadrupole_coupling_size_MHz": 0.193, "highest_NQR_line_MHz": 0.145}, "H21": {"Vzz_1e21_V_per_m2": 2.72, "asymmetry": 0.02, "isotope": "2H", "quadrupole_coupling_size_MHz": 0.188, "highest_NQR_line_MHz": 0.142}, "H22": {"Vzz_1e21_V_per_m2": 2.81, "asymmetry": 0.07, "isotope": "2H", "quadrupole_coupling_size_MHz": 0.194, "highest_NQR_line_MHz": 0.149}, "H23": {"Vzz_1e21_V_per_m2": 3.14, "asymmetry": 0.13, "isotope": "2H", "quadrupole_coupling_size_MHz": 0.217, "highest_NQR_line_MHz": 0.17}, "H24": {"Vzz_1e21_V_per_m2": 2.79, "asymmetry": 0.03, "isotope": "2H", "quadrupole_coupling_size_MHz": 0.193, "highest_NQR_line_MHz": 0.146}, "H25": {"Vzz_1e21_V_per_m2": 2.87, "asymmetry": 0.06, "isotope": "2H", "quadrupole_coupling_size_MHz": 0.198, "highest_NQR_line_MHz": 0.152}, "H26": {"Vzz_1e21_V_per_m2": 2.82, "asymmetry": 0.02, "isotope": "2H", "quadrupole_coupling_size_MHz": 0.195, "highest_NQR_line_MHz": 0.147}, "H27": {"Vzz_1e21_V_per_m2": 2.78, "asymmetry": 0.03, "isotope": "2H", "quadrupole_coupling_size_MHz": 0.192, "highest_NQR_line_MHz": 0.145}, "H28": {"Vzz_1e21_V_per_m2": 2.86, "asymmetry": 0.07, "isotope": "2H", "quadrupole_coupling_size_MHz": 0.198, "highest_NQR_line_MHz": 0.152}, "H29": {"Vzz_1e21_V_per_m2": 2.78, "asymmetry": 0.03, "isotope": "2H", "quadrupole_coupling_size_MHz": 0.192, "highest_NQR_line_MHz": 0.145}, "H30": {"Vzz_1e21_V_per_m2": 2.69, "asymmetry": 0.0, "isotope": "2H", "quadrupole_coupling_size_MHz": 0.186, "highest_NQR_line_MHz": 0.139}, "H31": {"Vzz_1e21_V_per_m2": 2.76, "asymmetry": 0.03, "isotope": "2H", "quadrupole_coupling_size_MHz": 0.191, "highest_NQR_line_MHz": 0.145}, "H32": {"Vzz_1e21_V_per_m2": 2.68, "asymmetry": 0.01, "isotope": "2H", "quadrupole_coupling_size_MHz": 0.185, "highest_NQR_line_MHz": 0.139}, "H33": {"Vzz_1e21_V_per_m2": 2.82, "asymmetry": 0.02, "isotope": "2H", "quadrupole_coupling_size_MHz": 0.195, "highest_NQR_line_MHz": 0.147}, "H34": {"Vzz_1e21_V_per_m2": 3.21, "asymmetry": 0.13, "isotope": "2H", "quadrupole_coupling_size_MHz": 0.222, "highest_NQR_line_MHz": 0.174}, "H35": {"Vzz_1e21_V_per_m2": 2.7, "asymmetry": 0.04, "isotope": "2H", "quadrupole_coupling_size_MHz": 0.187, "highest_NQR_line_MHz": 0.142}, "H36": {"Vzz_1e21_V_per_m2": 2.87, "asymmetry": 0.07, "isotope": "2H", "quadrupole_coupling_size_MHz": 0.198, "highest_NQR_line_MHz": 0.152}, "H37": {"Vzz_1e21_V_per_m2": 2.72, "asymmetry": 0.02, "isotope": "2H", "quadrupole_coupling_size_MHz": 0.188, "highest_NQR_line_MHz": 0.142}, "H38": {"Vzz_1e21_V_per_m2": 2.79, "asymmetry": 0.03, "isotope": "2H", "quadrupole_coupling_size_MHz": 0.193, "highest_NQR_line_MHz": 0.146}, "H39": {"Vzz_1e21_V_per_m2": 2.82, "asymmetry": 0.02, "isotope": "2H", "quadrupole_coupling_size_MHz": 0.195, "highest_NQR_line_MHz": 0.147}, "H40": {"Vzz_1e21_V_per_m2": 3.29, "asymmetry": 0.13, "isotope": "2H", "quadrupole_coupling_size_MHz": 0.227, "highest_NQR_line_MHz": 0.178}, "H41": {"Vzz_1e21_V_per_m2": 2.87, "asymmetry": 0.07, "isotope": "2H", "quadrupole_coupling_size_MHz": 0.198, "highest_NQR_line_MHz": 0.152}, "H42": {"Vzz_1e21_V_per_m2": 2.82, "asymmetry": 0.02, "isotope": "2H", "quadrupole_coupling_size_MHz": 0.195, "highest_NQR_line_MHz": 0.147}, "C1": {"Vzz_1e21_V_per_m2": -0.46, "asymmetry": 0.78}, "C2": {"Vzz_1e21_V_per_m2": -0.78, "asymmetry": 0.14}, "C3": {"Vzz_1e21_V_per_m2": 2.63, "asymmetry": 0.27}, "C4": {"Vzz_1e21_V_per_m2": 4.22, "asymmetry": 0.37}, "C5": {"Vzz_1e21_V_per_m2": 0.35, "asymmetry": 0.43}, "C6": {"Vzz_1e21_V_per_m2": 2.63, "asymmetry": 0.27}, "C7": {"Vzz_1e21_V_per_m2": 2.84, "asymmetry": 0.29}, "C8": {"Vzz_1e21_V_per_m2": 2.76, "asymmetry": 0.2}, "C9": {"Vzz_1e21_V_per_m2": 2.62, "asymmetry": 0.49}, "C10": {"Vzz_1e21_V_per_m2": 0.91, "asymmetry": 0.27}, "C11": {"Vzz_1e21_V_per_m2": -0.46, "asymmetry": 0.62}, "C12": {"Vzz_1e21_V_per_m2": 2.72, "asymmetry": 0.16}, "C13": {"Vzz_1e21_V_per_m2": 2.62, "asymmetry": 0.49}, "C14": {"Vzz_1e21_V_per_m2": 0.35, "asymmetry": 0.47}, "C15": {"Vzz_1e21_V_per_m2": 2.83, "asymmetry": 0.29}, "C16": {"Vzz_1e21_V_per_m2": 4.25, "asymmetry": 0.36}, "C17": {"Vzz_1e21_V_per_m2": 2.86, "asymmetry": 0.12}, "C18": {"Vzz_1e21_V_per_m2": 2.86, "asymmetry": 0.12}, "C19": {"Vzz_1e21_V_per_m2": -0.75, "asymmetry": 0.13}, "C20": {"Vzz_1e21_V_per_m2": -0.46, "asymmetry": 0.77}, "C21": {"Vzz_1e21_V_per_m2": 2.72, "asymmetry": 0.16}, "C22": {"Vzz_1e21_V_per_m2": 0.35, "asymmetry": 0.48}, "C23": {"Vzz_1e21_V_per_m2": -0.46, "asymmetry": 0.62}, "C24": {"Vzz_1e21_V_per_m2": 0.85, "asymmetry": 0.32}, "C25": {"Vzz_1e21_V_per_m2": 0.35, "asymmetry": 0.43}, "C26": {"Vzz_1e21_V_per_m2": 2.76, "asymmetry": 0.19}, "O1": {"Vzz_1e21_V_per_m2": -12.2, "asymmetry": 0.59, "isotope": "17O", "quadrupole_coupling_size_MHz": 7.56, "highest_NQR_line_MHz": 2.14}, "O2": {"Vzz_1e21_V_per_m2": -12.3, "asymmetry": 0.66, "isotope": "17O", "quadrupole_coupling_size_MHz": 7.63, "highest_NQR_line_MHz": 2.14}, "O3": {"Vzz_1e21_V_per_m2": -12.6, "asymmetry": 0.88, "isotope": "17O", "quadrupole_coupling_size_MHz": 7.79, "highest_NQR_line_MHz": 2.1}, "O4": {"Vzz_1e21_V_per_m2": -12.8, "asymmetry": 0.87, "isotope": "17O", "quadrupole_coupling_size_MHz": 7.89, "highest_NQR_line_MHz": 2.13}, "O5": {"Vzz_1e21_V_per_m2": -12.6, "asymmetry": 0.58, "isotope": "17O", "quadrupole_coupling_size_MHz": 7.81, "highest_NQR_line_MHz": 2.22}, "O6": {"Vzz_1e21_V_per_m2": -12.6, "asymmetry": 0.51, "isotope": "17O", "quadrupole_coupling_size_MHz": 7.82, "highest_NQR_line_MHz": 2.24}, "O7": {"Vzz_1e21_V_per_m2": -12.3, "asymmetry": 0.9, "isotope": "17O", "quadrupole_coupling_size_MHz": 7.63, "highest_NQR_line_MHz": 2.05}, "O8": {"Vzz_1e21_V_per_m2": -12.8, "asymmetry": 0.8, "isotope": "17O", "quadrupole_coupling_size_MHz": 7.91, "highest_NQR_line_MHz": 2.16}}}, "structure": {"cell": {"a": 5.64, "b": 5.942, "c": 23.288, "alpha": 93.11, "beta": 93.32, "gamma": 118.31}, "sites": [["Na", "1a", -0.0284, 0.0068, -0.0002], ["Na", "1a", 0.3734, 0.2493, 0.1198], ["H", "1a", 0.0047, 0.5164, 0.0071], ["H", "1a", 0.002, 0.4262, 0.07], ["H", "1a", 0.005, 0.7767, 0.8061], ["H", "1a", 0.0255, 0.0141, 0.2028], ["H", "1a", 0.1175, 0.1047, 0.2775], ["H", "1a", 0.2727, 0.8385, 0.6004], ["H", "1a", 0.246, 0.3393, 0.6079], ["H", "1a", 0.3376, 0.2903, 0.2279], ["H", "1a", 0.3385, 0.1571, 0.4503], ["H", "1a", 0.3759, 0.0572, 0.7004], ["H", "1a", 0.3193, 0.0263, 0.8817], ["H", "1a", 0.4106, 0.2033, 0.7896], ["H", "1a", 0.4664, 0.4917, 0.6712], ["H", "1a", 0.3599, 0.7692, 0.1142], ["H", "1a", 0.5114, 0.9184, 0.5156], ["H", "1a", 0.4574, 0.8697, 0.0548], ["H", "1a", 0.4477, 0.4838, 0.0076], ["H", "1a", 0.5494, 0.3215, 0.6184], ["H", "1a", 0.518, 0.7096, 0.2555], ["H", "1a", 0.5509, 0.7661, 0.4524], ["H", "1a", 0.5533, 0.3639, 0.403], ["H", "1a", 0.5813, 0.548, 0.8681], ["H", "1a", 0.6009, 0.331, 0.0225], ["H", "1a", 0.7283, 0.4153, 0.5286], ["H", "1a", 0.728, 0.0545, 0.334], ["H", "1a", 0.828, 0.9367, 0.5054], ["H", "1a", 0.7731, 0.16, 0.8472], ["H", "1a", 0.7417, 0.4801, 0.317], ["H", "1a", 0.8044, 0.2418, 0.9221], ["H", "1a", 0.7726, 0.2291, 0.242], ["H", "1a", 0.8323, 0.9694, 0.895], ["H", "1a", 0.8806, 0.2007, 0.4233], ["H", "1a", 0.9461, 0.5955, 0.4775], ["H", "1a", 0.7852, 0.9266, 0.1013], ["H", "1a", 0.8645, 0.1004, 0.6729], ["H", "1a", 0.8337, 0.4295, 0.7269], ["H", "1a", 0.8947, 0.8935, 0.7203], ["H", "1a", 0.961, 0.8427, 0.5948], ["H", "1a", 1.0418, 0.4196, 0.5234], ["H", "1a", 0.9019, 0.7475, 0.1153], ["H", "1a", 0.9538, 0.8274, 0.3962], ["H", "1a", 1.0218, 0.6624, 0.646], ["C", "1a", 0.0086, 0.0802, 0.7032], ["C", "1a", -0.0151, 0.3444, 0.2343], ["C", "1a", -0.0008, 0.4555, 0.7576], ["C", "1a", -0.018, 0.4536, 0.1763], ["C", "1a", 0.1153, 0.841, 0.6252], ["C", "1a", 0.0791, 0.8015, 0.3656], ["C", "1a", 0.1104, 0.291, 0.7518], ["C", "1a", 0.0958, 0.6519, 0.8022], ["C", "1a", 0.1138, 0.5657, 0.2812], ["C", "1a", 0.1245, 0.1783, 0.2353], ["C", "1a", 0.2322, 0.0745, 0.6695], ["C", "1a", 0.3202, 0.3285, 0.7927], ["C", "1a", 0.3087, 0.6918, 0.8421], ["C", "1a", 0.3831, 0.3212, 0.6403], ["C", "1a", 0.3574, 0.9662, 0.3716], ["C", "1a", 0.3363, 0.8018, 0.9471], ["C", "1a", 0.3922, 0.7331, 0.2864], ["C", "1a", 0.4178, 0.5246, 0.8372], ["C", "1a", 0.4212, 0.9118, 0.8893], ["C", "1a", 0.4887, 0.1773, 0.4202], ["C", "1a", 0.511, 0.9291, 0.3308], ["C", "1a", 0.6518, 0.9367, 0.4833], ["C", "1a", 0.7338, 0.1833, 0.4541], ["C", "1a", 0.7259, 0.0807, 0.8888], ["C", "1a", 0.8705, 0.4169, 0.4983], ["C", "1a", 0.9589, 0.6052, 0.321], ["O", "1a", 0.0946, 0.7285, 0.957], ["O", "1a", 0.1683, 0.4885, 0.1441], ["O", "1a", 0.4212, 0.3214, 0.0212], ["O", "1a", 0.4807, 0.9244, 0.0962], ["O", "1a", 0.508, 0.7854, 0.9816], ["O", "1a", 0.7974, 0.509, 0.1641], ["O", "1a", 0.9207, 0.3665, 0.0302], ["O", "1a", 0.942, 0.9006, 0.095]], "relaxed_in": "r²SCAN+rVV10", "starting_structure": "a measured one from the Crystallography Open Database"}, "ground_state": {"method": "r²SCAN+rVV10", "program": "dft", "energy_above_hull_meV_per_atom": 70, "magnetic_order": "none"}, "notes_on_the_results": {"notes": ["Where the asymmetry is near 1, Vzz's sign and axis say little.", "The remaining notes are on the crystal's structure and ground state.", "The crystal's relaxation moved far from the starting structure.", "Its volume ends 7% smaller than in the measured structure from which it began. The calculation leaves out thermal and zero-point expansion."]}, "run_times": {"this_property": ["r²SCAN+rVV10 single point with electric field gradients (78 atoms, 70 k-points): 77 s on 16 vCPUs (AMD EPYC)."]}}